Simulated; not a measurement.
{"formula": "KHSO5·H2O", "space_group": "C2/c", "property": "electric field gradients and quadrupole couplings", "method": {"name": "r²SCAN+rVV10", "program": "dft", "known_error": "In our tests on 74 crystals, 83 quadrupole couplings of various elements lay typically 10% from the measured ones, and within 25% four times in five, though small ones can be far off."}, "notes": ["The gradients are for atoms at rest. Vzz is the tensor's principal value of largest size. A coupling is the size of eQVzz/h, for the isotope's tabulated quadrupole moment Q (Stone, IAEA, INDC(NDS)-0833, 2021). A site's number counts its element's sites in the structure's order.", "Our tests had no ²H. Where water or a CH₃, NH₃ or NH₄ group turns, a measured coupling is an average, and can be far smaller.", "The remaining notes are on the crystal's structure and ground state.", "The gap in r²SCAN+rVV10 is typically 20 to 30% too narrow, by our tests."], "caution": "Some of these results are doubtful; see the notes after them.", "values": {"sites": {"K": {"Vzz_1e21_V_per_m2": 0.71, "asymmetry": 0.28, "Vzz_axis": "at 42° to its shortest bond (to O)", "isotope": "39K", "quadrupole_coupling_size_MHz": 1.03, "highest_NQR_line_MHz": 0.522}, "H1": {"Vzz_1e21_V_per_m2": 2.22, "asymmetry": 0.32, "isotope": "2H", "quadrupole_coupling_size_MHz": 0.153, "highest_NQR_line_MHz": 0.127}, "H2": {"Vzz_1e21_V_per_m2": 3.6, "asymmetry": 0.11, "isotope": "2H", "quadrupole_coupling_size_MHz": 0.249, "highest_NQR_line_MHz": 0.194}, "H3": {"Vzz_1e21_V_per_m2": 3.53, "asymmetry": 0.12, "isotope": "2H", "quadrupole_coupling_size_MHz": 0.244, "highest_NQR_line_MHz": 0.19}, "S": {"Vzz_1e21_V_per_m2": 6.08, "asymmetry": 0.16, "isotope": "33S", "quadrupole_coupling_size_MHz": 10.2, "highest_NQR_line_MHz": 5.12}, "O1": {"Vzz_1e21_V_per_m2": -13.1, "asymmetry": 0.8, "isotope": "17O", "quadrupole_coupling_size_MHz": 8.11, "highest_NQR_line_MHz": 2.22}, "O2": {"Vzz_1e21_V_per_m2": 12.8, "asymmetry": 0.08, "isotope": "17O", "quadrupole_coupling_size_MHz": 7.93, "highest_NQR_line_MHz": 2.38}, "O3": {"Vzz_1e21_V_per_m2": 30.6, "asymmetry": 0.6, "isotope": "17O", "quadrupole_coupling_size_MHz": 18.9, "highest_NQR_line_MHz": 5.36}, "O4": {"Vzz_1e21_V_per_m2": 25.1, "asymmetry": 0.95, "isotope": "17O", "quadrupole_coupling_size_MHz": 15.6, "highest_NQR_line_MHz": 4.15}, "O5": {"Vzz_1e21_V_per_m2": 12.6, "asymmetry": 0.27, "isotope": "17O", "quadrupole_coupling_size_MHz": 7.82, "highest_NQR_line_MHz": 2.31}, "O6": {"Vzz_1e21_V_per_m2": 12.4, "asymmetry": 0.26, "isotope": "17O", "quadrupole_coupling_size_MHz": 7.65, "highest_NQR_line_MHz": 2.26}}}, "structure": {"cell": {"a": 18.001, "b": 7.646, "c": 7.313, "beta": 90.66}, "sites": [["K", "8f", 0.1802, 0.1194, 0.3776], ["H", "8f", 0.0382, 0.1806, 0.0525], ["H", "8f", 0.047, 0.3782, 0.3762], ["H", "8f", 0.0488, 0.3126, 0.5741], ["S", "8f", 0.1516, 0.3595, 0.8568], ["O", "8f", 0.0409, 0.2718, 0.4486], ["O", "8f", 0.0787, 0.4119, 0.7873], ["O", "8f", 0.0888, 0.1235, 0.0424], ["O", "8f", 0.1369, 0.275, 0.0597], ["O", "8f", 0.1856, 0.2237, 0.7477], ["O", "8f", 0.2002, 0.4983, 0.41]], "relaxed_in": "r²SCAN+rVV10", "starting_structure": "a calculated one from the Materials Project"}, "ground_state": {"method": "r²SCAN+rVV10", "program": "dft", "energy_above_hull_meV_per_atom": 96, "magnetic_order": "none"}, "notes_on_the_results": {"notes": ["Where the asymmetry is near 1, Vzz's sign and axis say little."]}, "run_times": {"this_property": ["r²SCAN+rVV10 single point with electric field gradients (44 atoms, 72 k-points): 16 s on 16 vCPUs (AMD EPYC)."]}}